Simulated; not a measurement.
{"formula": "V3CSb", "space_group": "Cmcm", "property": "relaxed structure and formation energy", "method": {"name": "r²SCAN", "program": "dft", "known_error": "On magnetic metals in our tests, it missed measured formation enthalpies by 0.08 eV per atom and volumes by 2% on average. Its competing phases and elements may have used any of our builds. Put on one zero, their energies agreed within 0.13 meV per atom in nine of ten, but about one magnetic run in fifty ended in another state."}, "notes": ["A learned potential took the relaxation's first steps, and DFT finished it. No distortion of lower symmetry was looked for, except any that an order of spins or orbitals brings, so the crystal may be unstable against one.", "The values with spin–orbit coupling rest on a further run, with no atom moved and the spins started along c. All the others leave it out.", "The hull is built from a list of measured and predicted phases of these elements, in the same method. Most of those were relaxed by a learned potential and then loosely by DFT, which in a few left the potential's cell as it was.", "In our tests the cohesive energies of 22 transition metals missed by 0.4 eV per atom on average, and a compound carries its elements' errors in proportion.", "The states at the Fermi level are averaged over about 0.1 eV.", "A label such as V1 counts that element's sites, in the structure's order.", "Our list of phases has no other structure of this formula, so none was compared."], "caution": "Some of these results are doubtful; see the notes after them.", "structure": {"cell": {"a": 3.121, "b": 11.067, "c": 7.948}, "sites": [["V", "4c", 0, 0.0292, 0.25], ["V", "8f", 0, 0.3866, 0.0493], ["C", "4a", 0, 0, 0], ["Sb", "4c", 0, 0.7387, 0.25]], "relaxed_in": "r²SCAN", "before_relaxation": {"source": "a calculated one from the Alexandria database", "space_group": "Cmcm", "cell": {"a": 3.144, "b": 10.984, "c": 7.948}, "sites": [["V", "4c", 0, 0.0266, 0.25], ["V", "8f", 0, 0.3856, 0.0488], ["C", "4a", 0, 0, 0], ["Sb", "4c", 0, 0.7385, 0.25]]}}, "values": {"formation_energy_eV_per_atom": -0.362, "energy_above_hull_meV_per_atom": 92, "cohesive_energy_eV_per_atom": 5.2, "band_gap_eV": 0.0, "states_at_fermi_level_per_eV_per_atom": 0.61, "unenhanced_sommerfeld_coefficient_mJ_per_K2_per_mol_of_atoms": 1.44, "density_g_per_cm3": 6.93, "volume_Å3_per_atom": 13.73, "magnetic_order": "antiferromagnetic", "kind_of_order_is_decided_in_this_method": true, "net_moment_μB_per_formula_unit": 0.0, "formation_energy_with_spin_orbit_eV_per_atom": -0.361, "band_gap_with_spin_orbit_eV": 0.0, "states_at_fermi_level_with_spin_orbit_per_eV_per_atom": 0.61, "dimensions_of_bonding": 3, "is_polar": false, "nearest_neighbours_Å": {"V–C": 2.01, "V–Sb": 2.75}, "neighbours": {"V1": "2 C at 2.01 Å (162° apart), 10 V (4 at 2.73, 4 at 2.99 and 2 at 3.12 Å) and 3 Sb (2 at 2.80 and 1 at 3.21 Å)", "V2": "2 C at 2.04 Å (100° apart), 8 V at 2.63 to 3.19 Å and 3 Sb (1 at 2.75 and 2 at 2.77 Å)", "C": "6 V (2 at 2.01 and 4 at 2.04 Å) [CV₆ octahedron, angles 80 to 100°]", "Sb": "9 V (8 at 2.75 to 2.80 and 1 at 3.21 Å) and 2 Sb at 3.12 Å"}, "lowest_mixture_of_other_formulas": [{"formula": "V2C", "space_group": "Pnma", "share_of_atoms": 0.6, "formation_energy_eV_per_atom": -0.572, "structure_is_by_analogy": true}, {"formula": "VSb", "space_group": "Cmcm", "share_of_atoms": 0.4, "formation_energy_eV_per_atom": -0.275, "structure_is_from": "the Materials Project"}], "energy_above_that_mixture_meV_per_atom": 92}, "notes_on_the_results": {"notes": ["The formation energy is relative to bcc V, graphite and rhombohedral Sb.", "The V₂C in the mixture lies 9 meV per atom below a measured form, which is in space group Pbcn (COD 1533881).", "The relaxed crystal is itself among the listed phases, one built by analogy with a form of V₃CAs.", "Only some starts reach its moments, and DFT often gives such a metal moments that the real one lacks, so this one's may not be real."]}, "run_times": {"relaxation_and_ground_state": ["The learned potential PET-OMat, first guess at the structure, which DFT may not use (10 atoms): 12 s on 4 vCPUs (Intel Xeon).", "r²SCAN single point, 17 runs (10 atoms): from 12 s (288 k-points, light settings) to 74 s (288 k-points, spin-polarised, light settings) on 4 vCPUs (AMD EPYC), summing to 8.0 min.", "r²SCAN single point, 14 runs (spin-polarised): from 10 s (20 atoms, 144 k-points, light settings) to 41 s (20 atoms, 160 k-points, light settings) on 16 vCPUs (AMD EPYC), summing to 5.1 min.", "r²SCAN relaxation, 4 runs: from 12 s (10 atoms, 288 k-points, 7 steps) to 30 s (10 atoms, 288 k-points, spin-polarised, 9 steps) on 16 vCPUs (AMD EPYC), summing to 94 s.", "r²SCAN single point with band energies (20 atoms, 400 k-points, bands at 162 k-points, spin-polarised): 39 s on 16 vCPUs (AMD EPYC).", "r²SCAN single point with density of states (20 atoms, 72 k-points, 576-point k-mesh for the density of states, spin-polarised): 21 s on 16 vCPUs (AMD EPYC).", "r²SCAN+SOC single point with density of states (20 atoms, 72 k-points, 576-point k-mesh for the density of states): 1.9 min on 16 vCPUs (AMD EPYC).", "Together these used 3.1 vCPU-hours."]}}